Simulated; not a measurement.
{"material": "amorphous Ge₀.₈Ga₀.₂O₁.₉ on GaN", "family": "amorphous insulators on GaN and silicon carbide", "design": {"channel": "GaN", "host": "Ge", "guest": "Ga", "share": 0.2, "nitrogen": 0}, "what": "one cell of amorphous Ge₀.₈Ga₀.₂O₁.₉", "formula": "Ga8Ge32O76", "method": "Quenched from the melt with the learned potential PET-MAD, which also gave the vibrations, and relaxed with its cell in r²SCAN (our DFT code). The gap with vibrations is from one snapshot, so its difference from the gap at rest is noisy. A gap is at Γ. It passes over one filled level for every 20 anions, and up to as many empty ones that are spread over fewer than ten atoms. The optical permittivity is from r²SCAN in VASP.", "check_against_measurements": {"summary": "Barriers for holes were compared with 18 photoemission values from three groups, mostly of simple oxides on GaN. A change of insulator within one group's values was 0.63 eV off, against 1.03 eV for predicting no change, but among the metal oxides alone it was hardly better than predicting no change. Barriers for electrons failed the same check (1.6 eV off, no better than no change), and oxynitrides, the interface's own dipole and the other properties are unchecked.", "properties": {"barrier for holes": {"bar": "missed, with an error in a change of 0.63 eV, where 0.5 was allowed and predicting no change gives 1.03", "least_change_taken_as_resolved": "0.65 eV"}}, "failed": {"barrier for electrons": "an error in a change of 1.63 eV, against a bar of 0.50 and 1.60 for predicting no change"}}, "known_limit": "Against 12 measured cases on GaN and SiC, ten of this method's conduction edges were within about 0.8 eV, as often high as low. MgO's was about 3 eV too low, and that of an oxide of Al and Ti 1.5 eV too high. So a change in the barrier for electrons between insulators was no better than predicting none.", "caveats": ["By our own rule, a cell is partly crystallised if its cations' strongest Bragg peak is over half a perfect crystal's. Glassy ones have 0.15 to 0.4 of it, and some lie between.", "The hybrid's gaps of these glasses can miss those of real films by about 2 eV either way. Silica's is 9.9 eV against a measured 8.9 (Afanas'ev and Stesmans, 2000), and MgO's barriers on GaN are 2.3 eV for holes and 0.1 for electrons, against a measured 1.2 and 2.8 (Supardan and colleagues, 2019)."], "quench_ps": 15.3, "partly_crystallised": false, "density_g_cm3": 4.165, "optical_permittivity_zz": 2.892, "gap_ev": {"r2scan": 3.233, "hse06": 4.441, "dielectric_dependent_pbe0": 6.205, "dielectric_dependent_pbe0_with_vibrations": 5.821}, "cations": {"Ga": {"anions_around": 4.25, "median_bond_angstrom": 1.848}, "Ge": {"anions_around": 4.125, "median_bond_angstrom": 1.754}}, "largest_force_left_ev_angstrom": 0.026, "structure_from_learned_potential": {"lattice_angstrom": [[11.854, 0.0, 0.0], [0.0, 11.854, 0.0], [0.0, 0.0, 11.854]], "sites_fractional": [["Ga", 0.557, 0.9689, 0.161], ["O", 0.7214, 0.9924, 0.7383], ["O", 0.1374, 0.6799, 0.0354], ["O", 0.5704, 0.8128, 0.7963], ["O", 0.2438, 0.5379, 0.6275], ["O", 0.7975, 0.4578, 0.4336], ["Ge", 0.1858, 0.8252, 0.3239], ["Ga", 0.9272, 0.3781, 0.4232], ["O", 0.9241, 0.2588, 0.313], ["Ge", 0.6494, 0.1285, 0.3753], ["O", 0.2556, 0.6446, 0.8435], ["O", 0.1444, 0.3048, 0.5721], ["Ge", 0.3823, 0.228, 0.0759], ["Ge", 0.6942, 0.7677, 0.2304], ["O", 0.7706, 0.1361, 0.1681], ["O", 0.481, 0.6254, 0.2224], ["O", 0.4234, 0.2959, 0.9536], ["Ge", 0.1915, 0.5708, 0.9501], ["O", 0.9804, 0.6343, 0.5365], ["O", 0.5699, 0.4162, 0.1141], ["Ge", 0.7533, 0.3628, 0.7942], ["Ga", 0.9355, 0.1325, 0.4221], ["O", 0.3578, 0.0692, 0.4511], ["O", 0.1895, 0.8665, 0.4738], ["Ga", 0.5635, 0.5775, 0.1099], ["Ge", 0.7219, 0.491, 0.5532], ["O", 0.0406, 0.4733, 0.3869], ["O", 0.8604, 0.8176, 0.4874], ["O", 0.7868, 0.0748, 0.3951], ["O", 0.3108, 0.3117, 0.1747], ["O", 0.717, 0.6417, 0.8669], ["O", 0.9344, 0.093, 0.6576], ["O", 0.0995, 0.3951, 0.1615], ["O", 0.3131, 0.7608, 0.6563], ["Ge", 0.2926, 0.0776, 0.739], ["Ge", 0.3262, 0.6246, 0.7143], ["O", 0.4883, 0.9882, 0.6547], ["O", 0.2572, 0.5342, 0.2748], ["O", 0.8848, 0.6244, 0.2924], ["Ge", 0.4537, 0.0954, 0.5586], ["Ge", 0.24, 0.4397, 0.1654], ["O", 0.3673, 0.3633, 0.5394], ["Ge", 0.0775, 0.2638, 0.0959], ["O", 0.1875, 0.9812, 0.3114], ["O", 0.4661, 0.5922, 0.7339], ["O", 0.0127, 0.2918, 0.756], ["Ge", 0.8316, 0.7273, 0.8423], ["Ga", 0.8315, 0.0086, 0.235], ["O", 0.077, 0.1104, 0.5003], ["O", 0.1221, 0.1498, 0.1781], ["Ga", 0.5681, 0.6604, 0.8295], ["Ge", 0.1672, 0.8224, 0.0306], ["Ge", 0.0308, 0.2117, 0.6241], ["Ge", 0.6075, 0.909, 0.6934], ["O", 0.9342, 0.2636, 0.0702], ["Ge", 0.2509, 0.3887, 0.627], ["O", 0.8426, 0.7868, 0.7077], ["O", 0.7097, 0.63, 0.1558], ["Ge", 0.9455, 0.9439, 0.9623], ["Ge", 0.1989, 0.8402, 0.6194], ["Ge", 0.7214, 0.7605, 0.4971], ["O", 0.0891, 0.7157, 0.3348], ["Ge", 0.461, 0.4508, 0.4678], ["O", 0.0629, 0.816, 0.6668], ["O", 0.5909, 0.0177, 0.2974], ["O", 0.9558, 0.9967, 0.1022], ["O", 0.5766, 0.1541, 0.5011], ["O", 0.6634, 0.7262, 0.3668], ["O", 0.1669, 0.1443, 0.7739], ["O", 0.6181, 0.3987, 0.8324], ["O", 0.9017, 0.0589, 0.8856], ["O", 0.9208, 0.5658, 0.0634], ["O", 0.1575, 0.2598, 0.9727], ["O", 0.9462, 0.6328, 0.8399], ["O", 0.6616, 0.2653, 0.3135], ["O", 0.3182, 0.7676, 0.2984], ["Ge", 0.8427, 0.2638, 0.1872], ["O", 0.309, 0.1019, 0.053], ["O", 0.2524, 0.3658, 0.7762], ["Ge", 0.5507, 0.3234, 0.2332], ["Ge", 0.076, 0.0124, 0.2041], ["O", 0.9251, 0.2606, 0.5248], ["O", 0.3753, 0.1726, 0.6627], ["O", 0.4697, 0.3992, 0.3284], ["O", 0.1227, 0.8657, 0.1683], ["O", 0.3102, 0.8583, 0.0254], ["O", 0.0871, 0.9011, 0.9348], ["O", 0.5846, 0.4395, 0.5436], ["O", 0.2863, 0.4994, 0.0371], ["O", 0.7897, 0.4045, 0.1899], ["O", 0.7903, 0.4323, 0.6698], ["O", 0.5198, 0.5713, 0.9625], ["O", 0.2332, 0.9845, 0.6371], ["O", 0.5821, 0.8194, 0.1529], ["Ge", 0.141, 0.2829, 0.8293], ["Ge", 0.3674, 0.6276, 0.3094], ["O", 0.4998, 0.2012, 0.1655], ["O", 0.6338, 0.8593, 0.5562], ["O", 0.8039, 0.8611, 0.2169], ["O", 0.8476, 0.4052, 0.9012], ["Ge", 0.9414, 0.7623, 0.6004], ["O", 0.7172, 0.6369, 0.578], ["Ge", 0.8279, 0.0913, 0.7601], ["Ge", 0.9398, 0.5142, 0.926], ["Ge", 0.0001, 0.613, 0.3892], ["Ga", 0.2096, 0.0347, 0.4654], ["O", 0.411, 0.5898, 0.4465], ["O", 0.0839, 0.4731, 0.9158], ["O", 0.3514, 0.9918, 0.8401], ["O", 0.8533, 0.8293, 0.9486], ["Ga", 0.525, 0.4095, 0.9494], ["O", 0.7553, 0.2171, 0.78], ["O", 0.5115, 0.0006, 0.0224], ["Ge", 0.3715, 0.9869, 0.9838], ["Ge", 0.8362, 0.5441, 0.1796], ["O", 0.9699, 0.0199, 0.3104]]}, "structure_after_r2scan": {"lattice_angstrom": [[11.798, -0.411, -0.129], [-0.411, 11.553, -0.005], [-0.129, -0.005, 12.004]], "sites_fractional": [["Ga", 0.5902, 0.0068, 0.1651], ["O", 0.7158, 0.9796, 0.7533], ["O", 0.1347, 0.6833, 0.0319], ["O", 0.5461, 0.8076, 0.7866], ["O", 0.2349, 0.5292, 0.6232], ["O", 0.7864, 0.438, 0.4425], ["Ge", 0.1924, 0.8322, 0.3294], ["Ga", 0.9194, 0.3727, 0.4267], ["O", 0.907, 0.2528, 0.3157], ["Ge", 0.6468, 0.1205, 0.3883], ["O", 0.2529, 0.6496, 0.8396], ["O", 0.1624, 0.2695, 0.5801], ["Ge", 0.3687, 0.227, 0.0849], ["Ge", 0.7038, 0.7679, 0.2291], ["O", 0.7484, 0.097, 0.1675], ["O", 0.4762, 0.6547, 0.204], ["O", 0.407, 0.2884, 0.9583], ["Ge", 0.191, 0.5766, 0.9498], ["O", 0.9798, 0.6442, 0.5277], ["O", 0.5588, 0.4167, 0.1132], ["Ge", 0.7481, 0.3573, 0.7948], ["Ga", 0.926, 0.119, 0.4179], ["O", 0.3517, 0.0942, 0.46], ["O", 0.1918, 0.8693, 0.4781], ["Ga", 0.5515, 0.578, 0.1063], ["Ge", 0.7251, 0.4914, 0.5585], ["O", 0.0388, 0.472, 0.3936], ["O", 0.8651, 0.836, 0.4892], ["O", 0.7758, 0.0655, 0.4177], ["O", 0.3106, 0.3212, 0.1788], ["O", 0.7095, 0.6392, 0.8488], ["O", 0.9292, 0.0752, 0.6582], ["O", 0.0907, 0.401, 0.1582], ["O", 0.3168, 0.7594, 0.6508], ["Ge", 0.3095, 0.0833, 0.7513], ["Ge", 0.3182, 0.6216, 0.7131], ["O", 0.4882, 0.9916, 0.6428], ["O", 0.2619, 0.5391, 0.2735], ["O", 0.878, 0.6074, 0.2955], ["Ge", 0.4554, 0.1129, 0.5636], ["Ge", 0.2357, 0.4446, 0.1629], ["O", 0.364, 0.3665, 0.5309], ["Ge", 0.0559, 0.2637, 0.0978], ["O", 0.1858, 0.99, 0.3197], ["O", 0.453, 0.5766, 0.7328], ["O", 0.0216, 0.2744, 0.7521], ["Ge", 0.8318, 0.7259, 0.8327], ["Ga", 0.8472, 0.9818, 0.1929], ["O", 0.0627, 0.0911, 0.5005], ["O", 0.1243, 0.1625, 0.1796], ["Ga", 0.5592, 0.6561, 0.8236], ["Ge", 0.1714, 0.8304, 0.0292], ["Ge", 0.0278, 0.1966, 0.6205], ["Ge", 0.5972, 0.9064, 0.689], ["O", 0.9096, 0.2419, 0.0865], ["Ge", 0.2576, 0.3796, 0.63], ["O", 0.8514, 0.7954, 0.7054], ["O", 0.7029, 0.6267, 0.1556], ["Ge", 0.9561, 0.9462, 0.949], ["Ge", 0.2064, 0.8432, 0.6219], ["Ge", 0.7238, 0.7708, 0.493], ["O", 0.0882, 0.7187, 0.3215], ["Ge", 0.4664, 0.4584, 0.468], ["O", 0.0701, 0.8156, 0.6691], ["O", 0.561, 0.0222, 0.3117], ["O", 0.9665, 0.996, 0.0896], ["O", 0.5784, 0.1776, 0.5025], ["O", 0.6613, 0.7343, 0.3635], ["O", 0.1886, 0.132, 0.8071], ["O", 0.612, 0.3736, 0.837], ["O", 0.9076, 0.0664, 0.884], ["O", 0.9124, 0.5716, 0.0603], ["O", 0.1358, 0.2619, 0.9773], ["O", 0.942, 0.632, 0.8366], ["O", 0.6732, 0.2515, 0.2957], ["O", 0.325, 0.7812, 0.3085], ["Ge", 0.813, 0.2492, 0.1992], ["O", 0.3017, 0.0898, 0.0576], ["O", 0.2561, 0.3675, 0.7797], ["Ge", 0.5559, 0.3251, 0.234], ["Ge", 0.0845, 0.0181, 0.206], ["O", 0.9288, 0.2525, 0.5244], ["O", 0.3931, 0.1863, 0.6764], ["O", 0.4975, 0.4082, 0.3335], ["O", 0.1348, 0.8775, 0.1641], ["O", 0.318, 0.8543, 0.0197], ["O", 0.0957, 0.9061, 0.9285], ["O", 0.5805, 0.4509, 0.5589], ["O", 0.285, 0.5077, 0.0375], ["O", 0.7757, 0.3966, 0.1782], ["O", 0.7885, 0.4431, 0.6808], ["O", 0.5179, 0.5661, 0.957], ["O", 0.241, 0.9926, 0.6446], ["O", 0.6257, 0.8554, 0.1467], ["Ge", 0.1461, 0.2721, 0.8336], ["Ge", 0.3754, 0.6413, 0.3054], ["O", 0.4885, 0.2007, 0.1728], ["O", 0.6299, 0.855, 0.5566], ["O", 0.8399, 0.8308, 0.2239], ["O", 0.8448, 0.3955, 0.9043], ["Ge", 0.9433, 0.7702, 0.5967], ["O", 0.7364, 0.6426, 0.5685], ["Ge", 0.8273, 0.0859, 0.7597], ["Ge", 0.9372, 0.5153, 0.9275], ["Ge", 1.0, 0.6133, 0.3857], ["Ga", 0.2051, 0.0443, 0.474], ["O", 0.4262, 0.5992, 0.4374], ["O", 0.0777, 0.475, 0.9167], ["O", 0.3787, 0.9982, 0.8444], ["O", 0.8556, 0.8284, 0.9413], ["Ga", 0.5182, 0.4021, 0.9452], ["O", 0.7568, 0.2123, 0.762], ["O", 0.5237, 0.0203, 0.0304], ["Ge", 0.3852, 0.9908, 0.9889], ["Ge", 0.8281, 0.5413, 0.1731], ["O", 0.9643, 0.025, 0.2949]]}, "run_times": ["r²SCAN and HSE06 on the channel's crystal in our DFT code (4 atoms): 11 s on 16 vCPUs (Intel Xeon).", "melt, quench and vibrations of the glass with PET-MAD, 6 runs (116 atoms): 2,028 to 2,430 s each on 4 vCPUs (AMD EPYC).", "r²SCAN relaxation of the glass in our DFT code, 6 runs (116 atoms): 195 to 806 s each on 16 vCPUs (Intel Xeon).", "levels of the glass in our DFT code, once with HSE06 and twice with dielectric-dependent PBE0, 6 runs (116 atoms): 543 to 929 s each on 16 vCPUs (AMD EPYC, Intel Xeon).", "melt and quench of the insulator on the channel with PET-MAD, 10 runs (293 atoms): 1,124 to 2,746 s each on 16 vCPUs (AMD EPYC).", "r²SCAN relaxation of the stack in our DFT code, 10 runs (383 atoms): 387 to 707 s each on 16 vCPUs (Intel Xeon)."]}